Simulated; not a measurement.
{"formula": "CeSn3", "space_group": "Pm-3m", "property": "surface energy and work function", "of": {"face": "(1 0 0)", "terminations": ["2 Sn, with CeSn at 2.35 Å beneath it as cut", "CeSn, with 2 Sn at 2.35 Å beneath it as cut"]}, "method": {"name": "r²SCAN on a slab", "program": "dft", "known_error": "In our r²SCAN tests on four faces of Fe and Ni, work functions were 0.25 to 1.0 eV too low, and Fe's mean surface energy matched measurement; other magnets' are untested."}, "notes": ["The slab was started in the crystal's magnetic order, and no other was tried at the face.", "Its f electrons can settle in other orbitals than the crystal's, which isn't checked directly. In our tests that moved a metal's surface energy by about 0.1 J/m², and made an oxide's far too high.", "The surface stress is rough: in our test on one face of a metal, it went from 0.8 to 1.9 N/m with the mesh and the thickness.", "The moments are sizes, for each element's outermost atoms, however deep those lie. Each is within a sphere whose radius is about 0.4 of its atom's shortest bond, so a change in that bond at the face changes the value by that alone.", "The cut breaks 17.7 Ce–Sn (3.34 Å) and 17.7 Sn–Sn (3.34 Å) bonds per nm², for the two new faces together.", "The slab's two sides differ, so its energy and stress are their means, and any pair of numbers is in the order of the terminations.", "The slab is bare and stoichiometric. A learned potential (PET-OMat) chose its cut and starting positions, from which r²SCAN relaxed it, with its middle held. A reconstruction may have been missed, and no other thickness was tried.", "The values leave out spin–orbit coupling.", "The remaining notes are on the crystal's structure and ground state.", "r²SCAN leaves the 4f electron of trivalent Ce at the Fermi level, which can make an insulator a metal. A partly filled 4f shell has several states in r²SCAN, and a calculation can end in one that is up to 0.1 eV per atom above the lowest.", "r²SCAN can give a metal moments that are too large, or that the real one lacks, and can choose the wrong order."], "caution": "Some of these results are doubtful; see the notes after them.", "values": {"mean_surface_energy_J_per_m2": 0.72, "work_function_eV": [4.45, 3.33], "mean_tensile_surface_stress_averaged_over_directions_N_per_m": 1.4, "outer_atoms_move_out_from_slab_middle_A": [{"Sn": 0.14}, {"Ce": -0.21, "Sn": 0.01}], "moment_within_spheres_of_topmost_atoms_μB": [{"Ce": 0.97}, {"Ce": 1.05}], "their_moment_within_spheres_in_the_crystal_μB": [{"Ce": 0.94}, {"Ce": 0.94}]}, "structure": {"cell": {"a": 4.737}, "sites": [["Ce", "1a", 0, 0, 0], ["Sn", "3c", 0, 0.5, 0.5]], "relaxed_in": "r²SCAN", "starting_structure": "a measured one from the Crystallography Open Database", "slab": {"atoms": 24, "thickness_A": 14.1, "surface_cell": {"a": 6.73, "b": 6.73, "gamma": 90.0}}}, "ground_state": {"method": "r²SCAN", "program": "dft", "energy_above_hull_meV_per_atom": 0, "magnetic_order": "ferromagnetic", "kind_of_order_is_decided_in_this_method": false}, "notes_on_the_results": {"notes": ["Those differ slightly, which adds to the error of any difference between the runs, and can by itself fail a check.", "Another cut of this face gives 0.91 J/m².", "The remaining notes are on the crystal's structure and ground state.", "The magnetic order is undecided, since the lowest states are too close to rank with confidence.", "A distortion to a lower symmetry strains the crystal by up to 0.8%, which is averaged out in the structure that is given.", "Spin–orbit coupling takes the ground state's density of states at the Fermi level from 0.76 to 0.31 per eV per atom. So large a change may come from a sharp peak, and is then unreliable."]}, "run_times": {"this_property": ["The learned potential PET-OMat, first guess at the structure, which DFT may not use (8 atoms): 10 s on 4 vCPUs (AMD EPYC).", "The learned potential PET-OMat, screening and relaxations of candidate slabs, 3 runs (at most 96 atoms): from 25 s (1 face) to 66 s (9 faces) on 16 vCPUs, summing to 2.1 min.", "r²SCAN relaxation in a fixed cell, 5 runs (spin-polarised, cell with vacuum): from 8.7 min (16 atoms, 48 k-points, 4 steps) to 33 min (32 atoms, 24 k-points, 4 steps) on 16 vCPUs (AMD EPYC), summing to 98 min.", "r²SCAN single point, 5 runs (spin-polarised): from 8.7 min (16 atoms, 540 k-points) to 31 min (32 atoms, 54 k-points, cell with vacuum) on 16 vCPUs, summing to 76 min.", "r²SCAN single point (8 atoms, 1,080 k-points, spin-polarised): 31 min on 4 vCPUs (Intel Xeon Platinum 8175M).", "r²SCAN single point (32 atoms, 54 k-points, spin-polarised, cell with vacuum): 61 s on one H100 GPU.", "r²SCAN relaxation in a fixed cell (24 atoms, 36 k-points, spin-polarised, cell with vacuum, 5 steps): 7.2 min on 4 vCPUs (Intel Xeon Platinum 8259CL).", "r²SCAN single point, 2 runs (spin-polarised): 2.3 min (8 atoms, 1,134 k-points) and 6.6 min (24 atoms, 81 k-points, cell with vacuum) on 4 vCPUs (Intel Xeon).", "r²SCAN single point (8 atoms, 1,080 k-points, spin-polarised): 43 s on 16 vCPUs (AMD EPYC).", "Together these used 50 vCPU-hours and 61 s of an H100.", "These runs were for 6 cuts of its faces together."]}}